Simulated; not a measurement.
{"formula": "Ba3SrCa2W2O12", "space_group": "P1", "property": "Seebeck coefficient against doping and temperature", "of": {"carriers": "electrons"}, "method": {"name": "Boltzmann equation at a constant relaxation time, on r²SCAN's bands with spin–orbit coupling", "program": "The DFT code and BoltzTraP2 26.3.1", "known_error": "In our only tests with gaps over 1 eV in r²SCAN, on three oxides and TiCoSb, whose gaps reach 2.2 eV, it fell short of all 14 measured coefficients, typically by a third. Our checks add no k-points between the lines that a note describes, so a value can occasionally be off by several times what they show, above all where many bands cross near an edge, as in a supercell."}, "notes": ["Each mass is that of one parabolic band with as many electrons and the same conductivity or Seebeck coefficient.", "The values without an axis are for grains of all orientations side by side. In so low a symmetry the axes are the conductivity's principal ones, which are found anew at each doping and temperature.", "While one sign of carrier conducts, the coefficient depends on how the relaxation time changes with energy, and not on its length. The second set of values has scattering in proportion to the density of states, which in doped crystals missed measurements by more, nearly always falling short, and sometimes had the wrong sign.", "The highest power factor is sought among the dopings of 10¹⁷ to 10²¹ per cm³ that give the coefficient the carriers' own sign, and leave the Fermi level within 0.5 eV of the gap.", "Doping only moves the Fermi level in the static crystal's bands, which is crude at 10²¹ per cm³. Phonon drag and polarons are left out, and whether the crystal can be so doped or so heated isn't calculated.", "The remaining notes are on the crystal's structure and ground state.", "In a wide-gap oxide of Ti, V, Nb, Ta, Mo or W, the gap in r²SCAN is typically 0 to 15% below the measured edge of absorption, by our tests."], "structure": {"cell": {"a": 5.899, "b": 5.933, "c": 10.186, "alpha": 73.31, "beta": 73.38, "gamma": 60.28}, "sites": [["Ba", "1a", 0, 0, 0], ["Ba", "1a", 0.2483, 0.2528, 0.2497], ["Ba", "1a", 0.5037, 0.498, 0.4997], ["Sr", "1a", 0.7371, 0.7574, 0.7556], ["Ca", "1a", 0.3742, 0.3765, 0.8724], ["Ca", "1a", 0.8753, 0.8751, 0.3777], ["W", "1a", 0.1252, 0.1252, 0.6278], ["W", "1a", 0.6261, 0.6258, 0.123], ["O", "1a", -0.0036, 0.455, 0.501], ["O", "1a", 0.0731, 0.9653, 0.5067], ["O", "1a", 0.1542, 0.3104, 0.745], ["O", "1a", 0.2762, 0.7945, 0.7516], ["O", "1a", 0.2724, 0.7233, 0.2272], ["O", "1a", 0.4852, 0.0343, 0.5312], ["O", "1a", 0.5022, 0.956, -0.0042], ["O", "1a", 0.5616, 0.4726, 1.0036], ["O", "1a", 0.6925, 0.7811, 0.2413], ["O", "1a", 0.7498, 0.2914, 0.2473], ["O", "1a", 0.7749, 0.1886, 0.7291], ["O", "1a", 0.9816, 0.5292, 0.0221]], "relaxed_in": "r²SCAN", "starting_structure": "a calculated one from the Materials Project"}, "values": {"net_doping_per_cm3": [1e+18, 1e+19, 1e+20, 1e+21], "seebeck_coefficient_microvolt_per_K": {"300 K": [-598, -401, -216, -77], "600 K": [-699, -501, -305, -127], "900 K": [-746, -548, -350, -160]}, "seebeck_coefficient_with_scattering_by_density_of_states_microvolt_per_K": {"300 K": [-508, -314, -144, -32], "600 K": [-622, -424, -233, -69], "900 K": [-680, -482, -286, -104]}, "seebeck_coefficient_by_axis_microvolt_per_K": {"best conducting": {"300 K": [-587, -390, -207, -74], "600 K": [-692, -494, -299, -125], "900 K": [-742, -544, -347, -158]}, "second": {"300 K": [-590, -394, -213, -76], "600 K": [-696, -498, -303, -125], "900 K": [-743, -545, -348, -158]}, "third": {"300 K": [-628, -430, -236, -80], "600 K": [-712, -514, -317, -132], "900 K": [-754, -556, -358, -165]}}, "conductivity_over_relaxation_time_1e18_per_ohm_m_s": {"300 K": [0.028, 0.28, 2.7, 24], "600 K": [0.024, 0.24, 2.4, 21], "900 K": [0.02, 0.2, 1.9, 17]}, "conductivity_over_relaxation_time_by_axis_1e18_per_ohm_m_s": {"best conducting": {"300 K": [0.035, 0.34, 3.3, 27], "600 K": [0.028, 0.28, 2.7, 23], "900 K": [0.022, 0.22, 2.2, 19]}, "second": {"300 K": [0.029, 0.29, 2.8, 24], "600 K": [0.024, 0.24, 2.4, 21], "900 K": [0.02, 0.2, 1.9, 17]}, "third": {"300 K": [0.019, 0.19, 2.1, 21], "600 K": [0.02, 0.2, 2.0, 18], "900 K": [0.017, 0.17, 1.7, 15]}}, "fermi_level_above_the_conduction_band_bottom_eV": {"300 K": [-0.1, -0.04, 0.03, 0.15], "600 K": [-0.28, -0.16, -0.04, 0.12], "900 K": [-0.49, -0.31, -0.12, 0.08]}, "conductivity_mass_in_electron_masses": {"300 K": [1.0, 1.0, 1.0, 1.2], "600 K": [1.2, 1.2, 1.2, 1.4], "900 K": [1.4, 1.4, 1.5, 1.7]}, "seebeck_mass_in_electron_masses": {"300 K": [2.2, 2.3, 2.4, 2.7], "600 K": [2.5, 2.5, 2.5, 2.4], "900 K": [2.4, 2.4, 2.4, 2.2]}, "highest_power_factor_over_relaxation_time_1e10_W_per_m_K2_s": {"300 K": 16, "600 K": 35, "900 K": 44}, "doping_at_that_power_factor_per_cm3": {"300 K": 4e+20, "600 K": 6e+20, "900 K": 8e+20}, "seebeck_coefficient_at_that_power_factor_microvolt_per_K": {"300 K": -122, "600 K": -163, "900 K": -181}, "gap_of_these_bands_eV": 3.39}, "ground_state": {"method": "r²SCAN", "program": "dft", "energy_above_hull_meV_per_atom": 8, "magnetic_order": "none"}, "notes_on_the_results": {"notes": ["The bands have a gap of 3.39 eV, against a gap of 3.41 eV without spin–orbit coupling.", "Within 0.3 eV of their bottom, the conduction bands have minima at the zone-boundary point k = (0.5, 0.5, 0) (one valley), at the zone-boundary point k = (0.5, 0, 0.5) (one valley, 0.02 eV higher), at the zone-boundary point k = (0, 0.5, 0.5) (one valley, 0.04 eV higher) and at Γ (one valley, 0.25 eV higher). Here k is in the reciprocal axes of the conventional cell. Valleys with a barrier of under 15 meV between them count as one. Where two bands cross, the interpolation can make the crossing look like a valley.", "The sums count the calculated bands' states within 1.2 eV of the band edges, with BoltzTraP2's limit on the Fermi function's argument (fd._FD_XMAX) set to 60. For the second set, our script finds the mean squared velocity at each energy in bins of 0.005 meV, on up to eight randomly shifted k-meshes.", "BoltzTraP2 interpolated the bands from 1,876 k-points that symmetry leaves distinct, and misses further points near the edges by about 1 meV. The crystal's lattice planes lie up to 9.6 Å apart, so each k-point near a band edge was put on a line of 16 across the zone, at right angles to those planes. As a check, the sums were repeated with lines of half as many, and with a Fourier series that is smoother from one line to the next, each time with other random shifts. That changes the given tables of Seebeck coefficients and conductivities by 2% or less, with a coefficient's size taken as at least 86 μV/K and at most 500."]}, "run_times": {"this_property": ["r²SCAN+SOC single point with band energies, 2 runs (20 atoms, 32 k-points): 2.0 min (bands at 82 k-points) and 2.4 min (bands at 234 k-points) on 16 vCPUs.", "r²SCAN+SOC single point with band energies, 7 runs (20 atoms, 32 k-points): from 3.5 min to 7.5 min (both of those: bands at 227 k-points) on 16 vCPUs (Intel Xeon), summing to 43 min.", "BoltzTraP2, band interpolation and Boltzmann transport, 3 runs (20 atoms, 44 bands): from 2.1 min (940 irreducible k-points) to 3.2 min (1,876 irreducible k-points) on 4 vCPUs (AMD EPYC), summing to 8.4 min.", "BoltzTraP2, band interpolation and search for valleys (20 atoms, 44 bands, 292 irreducible k-points): 4 s on 4 vCPUs (AMD EPYC).", "Together these used 13 vCPU-hours."]}}